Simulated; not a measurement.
{"fragment": "SiHCl2", "formula": "SiHCl2", "covered_by": "CH2CHCH2*, 6 in the cell, or 5.2 a nm²", "face": "NiSi₂(111)", "about": "Part of a network of reactions for the thermal atomic layer deposition of NiSi2 on itself. The slab was cut from the crystal at rev-vdW-DF2's lattice (a = 5.437 Å), and is 10.9 Å thick, with its lowest 50% of atoms held and Si outermost. In rev-vdW-DF2 it had the lowest surface energy of 18 endings of 9 low-index faces that aren't polar, each in its smallest cell, at chemical potentials midway between those of the film's equilibria with its two neighbouring solids. In rev-vdW-DF2's tests of this slab with Cl, CO and an adatom, a finer k-mesh than the energies' moved an energy of adsorption by up to 0.02 eV (2.5%), a wider cell (where the site was the same) by 0.009 eV (1.1%), and more held layers by 0.01 eV (1.2%), where the percentages are of those energies' mean size.", "method": "Plane-wave PAW DFT in our DFT code. rev-vdW-DF2 made the structures and vibrations, from starts that learned potentials proposed, and r²SCAN+rVV10, optB88-vdW and RPBE are single points on those structures. optB88-vdW is close kin to rev-vdW-DF2, so their agreement shows little. RPBE has no dispersion, so it binds large fragments too weakly, to the slab and to each other. A star marks what is adsorbed. Energies are electronic, with no zero-point energy unless they say so. PET-MAD ran with D3 dispersion. The slab is Ni36Si72, with its lowest 54 atoms held, in a cell of 1.15 nm² by 30 Å, with a dipole correction. Its k-mesh is 2×2 shifted for structures and 3×3 shifted for energies, which are extrapolated from a Gaussian smearing of 0.2 eV. Each energy had a search for lower electronic states. rev-vdW-DF2's also tested for a magnet, and the other methods have spin only where it found one. In a bond or a structure the slab's atoms are marked (s) and the layer's (l), and z is from the slab's highest atom under the layer alone. Atoms count as bonded within 1.22 times the sum of their covalent radii plus 0.1 Å, and hollows of different stacking aren't told apart. Wavenumbers are with the slab held still, so by the reduced mass the stretch of a bond to one of its atoms is too low, by up to about half where that atom is much the lighter. The layer is held still too, so the stretch of a heavy atom's bond to one of its light atoms can be several times too low. The layer's copies are spectators, and whatever the equation names is added to them. Every structure has that same count, which stay whole on the slab but are arranged anew, and its energy is taken against the layer alone, as its own search arranged it, which needn't be the lowest way. What is added can squeeze the spectators into the rest of a small cell, which can cost more than on a wide face at this coverage. Only a metal atom that is added, bare or in a complex, may bond to spectators, and not if one of its ligands is their like. Any other bond to one counts as another species, and so as another step. Whether such a layer would form, or last at a process's temperature, isn't tested here.", "the_layer_alone_in_rev-vdW-DF2": {"copies_by_their_bonds": {"C to 1 Si": 4, "C to 1 Si (×3)": 2}, "it_rebuilds_the_face": "It moves atoms of the slab by up to about 0.9 Å."}, "known_errors": ["Against 9 binding energies of H, O and small molecules on Ru, Rh and Ir, derived from measurements, the mean absolute error was 0.33 eV (29% of the mean size) in rev-vdW-DF2, 0.49 (43%) in r²SCAN+rVV10, 0.33 (29%) in optB88-vdW and 0.29 (25%) in RPBE. In rev-vdW-DF2, all of them were too strong. RPBE's error is mostly that of NH₃ and two alkanes, which it binds too weakly or not at all. In rev-vdW-DF2, 7 differences between them of over 0.2 eV (0.61 on average) were 25% off, and 100% had the right sign. So rev-vdW-DF2 missed our pass mark (0.2 eV and 25%, with differences under 50% off and 85% right in sign). Trends between faces are barely tested. No measured case had a halogen, a precursor or a large ligand, or was on Mo or a compound.", "That check is of clean faces. Among spectators only two values were checked, water's binding among O on Ru and CO's barrier to burning among O on Rh (with 0.44 of a layer, against the measured 0.5), and the mean absolute error was 0.18 eV (20% of the mean size) in rev-vdW-DF2, 0.33 (37%) in r²SCAN+rVV10, 0.18 (21%) in optB88-vdW and 0.27 (30%) in RPBE. These are too few for a pass.", "A lower arrangement may exist. A fragment that is no step's reactant has seldom had such a start.", "Of 161 random states and tops on covered faces, a search twice as long from another seed found one lower by over 0.1 eV for 29 (18%), by 1.12 eV at most, and only a higher one for 25. It found one for 1 of the 2 that had none.", "In 14 random cases with no spin in the narrower cells, VASP's r²SCAN+rVV10 gave the saddles' heights over their two ends within 0.008 eV of this program's on average (1.0% of their mean size), and 0.04 eV at worst."], "search": "The learned potential PET-MAD relaxed 121 starts, and then 64 changes to the lowest. Some were set aside, as it bonded to a spectator (9 starts); two spectators came within bonding distance (6 starts); one of the slab's atoms left its site (5 starts); a spectator broke up (4 starts); it broke up (4 starts); a spectator rose out of contact with the slab (2 starts). Another learned potential relaxed the lowest again. DFT relaxed 3 of the proposed structures.", "reaction": "2 HCl(g) + SiH4(g) → SiHCl2* + 2.5 H2(g)", "its_energy_eV": {"covered": {"rev-vdW-DF2": -1.42, "r²SCAN+rVV10": -1.64, "optB88-vdW": -1.47, "RPBE": 0.17, "range": "1.81 eV, 154% of their mean size (0.22 eV without RPBE)", "signs": "differ, but only by RPBE's"}, "clean": {"rev-vdW-DF2": -2.42, "r²SCAN+rVV10": -2.57, "optB88-vdW": -2.54, "RPBE": -1.64}}, "rise_from_the_clean_face_eV": {"rev-vdW-DF2": 1.01, "r²SCAN+rVV10": 0.93, "optB88-vdW": 1.06, "RPBE": 1.81, "range": "0.88 eV, 73% of their mean size (0.13 eV without RPBE)", "signs": "agree"}, "in_rev-vdW-DF2": {"bonded": "Si to 1 Si", "bonded_on_the_clean_face": "Si to 1 Si", "bonds_to_the_slab_Å": {"Si2–Si(s)": [2.46]}, "own_bonds_Å": {"Cl1–Si2": 2.09, "Si2–H3": 1.48, "Si2–Cl4": 2.1}, "bader_charge_e": -0.24, "bader_charges_e": {"Cl1": -0.74, "Si2": 1.87, "H3": -0.63, "Cl4": -0.73}, "work_function_eV": {"the_layer_alone": 3.99, "with_it": 4.4}, "wavenumbers_cm-1": "57 83 93 114 117 214 239 480 493 724 766 2207", "to_the_nearest_spectators_Å": ["Cl1–H(l) 2.33", "Si2–H(l) 2.38", "Cl1–H(l) 2.60"], "structure_Å": "Cl1 0.00 0.00 2.86; Si2 -0.95 1.60 1.92; H3 0.03 2.70 2.07; Cl4 -2.38 2.03 3.39; Si(s) -1.34 1.29 -0.49; H(l) 1.21 -1.68 1.79; H(l) -2.14 3.52 1.15; H(l) 1.90 1.42 1.79"}, "notes_on_the_results": {"doubts": ["SiHCl2*, with the layer, moves an atom of the slab by about 1.12 Å, so it doesn't simply lie on the face as that was cut."]}, "run_times": ["a search for a fragment's layers with the learned potential PET-MAD (196 atoms): 9,263 s on 16 vCPUs (AMD EPYC).", "anneals by molecular dynamics, and relaxations with a learned potential, and not DFT (156 atoms): 119 s on one shared H100.", "relaxations with a learned potential, and not DFT, 2 runs (156 to 160 atoms): 1 to 2 s each on one shared H100.", "rev-vdW-DF2 relaxation of a slab in our DFT code, 8 runs (156 to 160 atoms): 107 to 839 s each on 16 vCPUs (AMD EPYC, Intel Xeon).", "rev-vdW-DF2 single point on a slab in our DFT code, with a search for lower electronic states, 3 runs (156 to 160 atoms): 41 to 645 s each on 16 vCPUs (AMD EPYC, Intel Xeon).", "a search for a fragment's poses with the learned potential PET-MAD (112 atoms): 816 s on 16 vCPUs (AMD EPYC).", "a search for a fragment's poses among spectators with the learned potential PET-MAD (160 atoms): 2,181 s on 16 vCPUs (AMD EPYC).", "r²SCAN+rVV10 single point on a slab in our DFT code, with a search for lower electronic states, 2 runs (156 to 160 atoms): 301 to 547 s each on 16 vCPUs (AMD EPYC, Intel Xeon).", "optB88-vdW single point on a slab in our DFT code, with a search for lower electronic states, 2 runs (156 to 160 atoms): 101 to 165 s each on 16 vCPUs (AMD EPYC, Intel Xeon).", "RPBE single point on a slab in our DFT code, with a search for lower electronic states, 2 runs (156 to 160 atoms): 54 to 98 s each on 16 vCPUs (AMD EPYC).", "rev-vdW-DF2 force constants of an adsorbate by finite differences in our DFT code (160 atoms): 956 s on 16 vCPUs (Intel Xeon)."]}